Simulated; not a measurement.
{"title": "Hf dissolved in RuAl", "series": ["Guests in RuAl, on the Al site", "Guests in RuAl, on the Ru site", "Hf in intermetallic compounds, on a host atom's site"], "method": "Plane-wave PAW DFT in our DFT code, in a neutral periodic cell of the ideal crystal, of fixed size, at 0 K, with no zero-point energy or spin–orbit coupling. The learned potential PET-MAD-S 1.6 proposed starting structures, and gives none of the values. r²SCAN relaxed them with quicker settings: a 2×2×2 k-mesh, a smearing of 0.2 eV, coarser grids, larger cores for a host's late metals, and plane waves that fade out around 390 eV. r²SCAN's energies are single points at those structures, on a 5×5×5 mesh (interpolated from a coarser one) with that cutoff at 450 eV and a search for lower electronic and magnetic states, and are extrapolated from a smearing of 0.1 eV to none. PBEsol, RPBE and optB86b-vdW gave single points on the coarse mesh, with spin only where r²SCAN has moments and with those structures stretched to each one's own lattice, and take r²SCAN's correction for the mesh.", "definitions": "A solution energy is that of putting one guest atom in the crystal, and is positive where that costs energy. The guest comes from hexagonal close-packed Hf. A removed host atom goes to a reservoir at either of two limits. Each is where the host meets that pure element (hexagonal close-packed Ru; face-centred cubic Al) or, if that comes first, where the other element's vacancies cost nothing. Each method has its own limits, which are named as in r²SCAN. These are outer bounds, which ignore antisites, the host's other compounds and any that the guest would form. A relaxation volume is by how much the defect would swell a free crystal, from the cell's pressure. The strain energy is roughly what that swelling would take off the solution energy, and hasn't been taken off. A route's highest saddle includes the making of any vacancy, and so is its activation energy in equilibrium, along its easiest direction. Routes and sites that aren't listed aren't compared, and may be lower.", "known_errors": "These solution energies haven't been checked against measurements. In compounds, activation energies were on average 51% off the measured ones, and 9 of 10 were too high. That misses our mark for the values. In tests, a final mesh 1.6 times as dense moved 9 solution energies by 0.03 eV on average (0.9% of their size, and 0.06 eV at most). Cells of twice the size moved 15 solution energies by 0.05 eV on average (1.4% of their size, and 0.19 eV at most). VASP in our DFT code's place moved 9 solution energies by 0.01 eV on average (0.3% of their size, and 0.03 eV at most).", "doubts": ["Some of these results are doubtful; see the notes after them."], "host": {"name": "RuAl", "structure": "CsCl type", "space_group": "Pm-3m (221)", "r²SCAN lattice constants, Å": [2.983, 2.983, 2.983], "r²SCAN bulk modulus, GPa": 220, "supercell": "108 sites, at least 12.66 Å from their images", "formation energy, eV per atom": {"r²SCAN": -0.71, "PBEsol": -0.63, "RPBE": -0.63, "optB86b-vdW": -0.63}, "r²SCAN mean Bader charges, e": {"Ru": -2.12, "Al": 2.12}, "r²SCAN chemical potentials, in eV from the pure elements'": {"Ru-rich": {"Ru": 0.0, "Al": -1.42}, "Al-rich": {"Ru": -1.42, "Al": 0.0}}}, "sites": {"on the Ru site": {"solution energy, eV": {"against pure Ru": {"r²SCAN": 0.24, "PBEsol": 0.39, "RPBE": 0.33, "optB86b-vdW": 0.31}, "Ru-rich": {"r²SCAN": 0.24, "PBEsol": 0.39, "RPBE": 0.33, "optB86b-vdW": 0.31}, "Al-rich": {"r²SCAN": -1.18, "PBEsol": -0.86, "RPBE": -0.94, "optB86b-vdW": -0.95}}, "agreement": "r²SCAN, PBEsol, RPBE and optB86b-vdW put its value against pure Ru from 0.24 to 0.39 eV, a spread of 63% of r²SCAN's value.", "in r²SCAN": {"guest's nearest atoms' distances, Å": {"Al": [2.79, 2.79, 2.79, 2.79, 2.79, 2.79, 2.79, 2.79], "Ru": [2.85, 2.85, 2.85, 2.85, 2.86, 2.86]}, "guest's Bader charge, e": 1.32, "guest's Bader volume, Å³": 13.2, "guest's moment, μB": 0.0, "relaxation volume, Å³": 9.9, "those distances in the perfect crystal, Å": {"Al": [2.58, 2.58, 2.58, 2.58, 2.58, 2.58, 2.58, 2.58], "Ru": [2.98, 2.98, 2.98, 2.98, 2.98, 2.98]}, "guest's distance from the site, Å": 0.0, "largest move of a host atom, Å": 0.21, "strain energy of the fixed cell, eV": 0.05, "atoms around the guest (x y z from it, Å)": "Al -1.61 1.61 -1.61; Al -1.61 -1.61 -1.61; Al 1.61 -1.61 -1.61; Al 1.61 1.61 -1.61; Al -1.61 1.61 1.61; Al -1.61 -1.61 1.61; Al 1.61 1.61 1.61; Al 1.61 -1.61 1.61; Ru -2.85 0.00 0.00; Ru 0.00 -2.85 0.00; Ru 0.00 2.85 0.00; Ru 2.85 0.00 0.00; Ru 0.00 0.00 -2.86; Ru 0.00 0.00 2.86"}}, "on the Al site": {"solution energy, eV": {"against pure Al": {"r²SCAN": -0.32, "PBEsol": -0.27, "RPBE": -0.24, "optB86b-vdW": -0.32}, "Ru-rich": {"r²SCAN": -1.74, "PBEsol": -1.53, "RPBE": -1.51, "optB86b-vdW": -1.58}, "Al-rich": {"r²SCAN": -0.32, "PBEsol": -0.27, "RPBE": -0.24, "optB86b-vdW": -0.32}}, "agreement": "r²SCAN, PBEsol, RPBE and optB86b-vdW put its value against pure Al from -0.32 to -0.24 eV, a spread of 25% of r²SCAN's value.", "in r²SCAN": {"guest's nearest atoms' distances, Å": {"Ru": [2.66, 2.66, 2.66, 2.66, 2.66, 2.66, 2.66, 2.66], "Al": [2.99, 3.0, 3.0, 3.0, 3.0, 3.0]}, "guest's Bader charge, e": 1.61, "guest's Bader volume, Å³": 11.3, "guest's moment, μB": 0.0, "relaxation volume, Å³": 7.8, "those distances in the perfect crystal, Å": {"Ru": [2.58, 2.58, 2.58, 2.58, 2.58, 2.58, 2.58, 2.58], "Al": [2.98, 2.98, 2.98, 2.98, 2.98, 2.98]}, "guest's distance from the site, Å": 0.0, "largest move of a host atom, Å": 0.07, "strain energy of the fixed cell, eV": 0.03, "atoms around the guest (x y z from it, Å)": "Ru -1.53 -1.53 1.54; Ru -1.53 1.53 1.54; Ru 1.53 -1.53 1.54; Ru -1.53 1.53 -1.54; Ru 1.53 1.53 -1.54; Ru -1.53 -1.53 -1.54; Ru 1.53 -1.53 -1.54; Ru 1.53 1.53 1.54; Al 3.00 0.00 0.00; Al -3.00 0.00 0.00; Al 0.00 3.00 0.00; Al 0.00 -3.00 0.00; Al 0.00 0.00 3.00; Al 0.00 0.00 -3.00"}}}, "compared": {"Ru-rich": {"lowest of these sites": {"r²SCAN": "Al site", "PBEsol": "Al site", "RPBE": "Al site", "optB86b-vdW": "Al site"}, "each route's highest saddle over the guest on its lowest site, eV": {"by Ru vacancies": {"r²SCAN": 5.9, "PBEsol": 5.92, "RPBE": 5.48, "optB86b-vdW": 5.7}, "by Al vacancies": {"r²SCAN": 5.9, "PBEsol": 5.9, "RPBE": 5.36, "optB86b-vdW": 5.69}}, "lowest of these routes": {"r²SCAN": "by Ru vacancies", "PBEsol": "by Al vacancies", "RPBE": "by Al vacancies", "optB86b-vdW": "by Al vacancies"}}, "Al-rich": {"lowest of these sites": {"r²SCAN": "Ru site", "PBEsol": "Ru site", "RPBE": "Ru site", "optB86b-vdW": "Ru site"}, "each route's highest saddle over the guest on its lowest site, or in a pair with a vacancy where that lies lower, eV": {"by Ru vacancies": {"PBEsol": 2.75, "RPBE": 2.45, "optB86b-vdW": 2.56}, "by Al vacancies": {"r²SCAN": 8.36, "PBEsol": 7.74, "RPBE": 7.4, "optB86b-vdW": 7.58}}, "such a pair's depth under the lowest site, with its vacancy paid for and with no clusters, eV": {"on Ru sites": {"r²SCAN": 0.17, "PBEsol": -0.01, "RPBE": 0.08, "optB86b-vdW": 0.01}}, "lowest of these routes": {"r²SCAN": "by Ru vacancies", "PBEsol": "by Ru vacancies", "RPBE": "by Ru vacancies", "optB86b-vdW": "by Ru vacancies"}}}, "notes_on_the_results": {"doubts": ["The route by Ru vacancies has doubts, which its own record lists.", "The route by Al vacancies has doubts, which its own record lists."]}, "run_times": ["r²SCAN relaxation of the perfect supercell, in our DFT code (108 atoms): 33 s on 16 vCPUs (AMD EPYC).", "r²SCAN single points at the full cutoff, on the fine mesh with a search for lower electronic states, and on the coarse mesh, in our DFT code, 3 runs (108 atoms): 963 to 2,726 s each on 16 vCPUs (AMD EPYC, Intel Xeon).", "single points in PBEsol, RPBE, optB86b-vdW, in our DFT code, 3 runs (108 atoms): 70 to 275 s each on 8 vCPUs (AMD EPYC, Intel Xeon).", "relaxations of a reference crystal or molecule in each functional, in our DFT code, 8 runs (1 to 2 atoms): 5 to 24 s each on 8 vCPUs (AMD EPYC).", "a search for single sites' forms with the learned potential PET-MAD-S 1.6, which only proposes structures, 2 runs (108 atoms): 88 to 96 s each on 4 vCPUs (AMD EPYC).", "r²SCAN relaxations of one site, in our DFT code, 2 runs (108 atoms): 29 to 34 s each on 8 vCPUs (AMD EPYC)."]}